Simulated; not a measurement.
{"formula": "Sr2CuZn2P3", "space_group": "P6_3/mmc", "property": "Seebeck coefficient against doping and temperature", "of": {"carriers": "electrons"}, "method": {"name": "Boltzmann equation at a constant relaxation time, on HSE06's bands with spin–orbit coupling, as our own script fitted them to its levels and r²SCAN's", "program": "The DFT code and BoltzTraP2 26.3.1", "known_error": "In our tests on 16 doped crystals with gaps under 1 eV in r²SCAN, it missed 66 measured coefficients by 20 μV/K in the median, and nine in ten by under 70. Our checks add no k-points between the lines that a note describes, so a value can occasionally be off by several times what they show, above all where many bands cross near an edge, as in a supercell."}, "notes": ["Each mass is that of one parabolic band with as many electrons and the same conductivity or Seebeck coefficient. Those are of the electrons alone, and count the undoped crystal's own among them.", "The values without an axis are for grains of all orientations side by side.", "While one sign of carrier conducts, the coefficient depends on how the relaxation time changes with energy, and not on its length. The second set of values has scattering in proportion to the density of states, which in doped crystals missed measurements by more, nearly always falling short, and sometimes had the wrong sign.", "Doping only moves the Fermi level in the static crystal's bands, which is crude at 10²¹ per cm³. Phonon drag and polarons are left out, and whether the crystal can be so doped or so heated isn't calculated."], "caution": "Some of these results are doubtful; see the notes after them.", "values": {"net_doping_per_cm3": [1e+18, 1e+19, 1e+20, 1e+21], "seebeck_coefficient_microvolt_per_K": {"300 K": [-517, -321, -151, -59], "600 K": [-636, -441, -254, -109], "900 K": [-268, -498, -316, -146]}, "seebeck_coefficient_with_scattering_by_density_of_states_microvolt_per_K": {"300 K": [-458, -263, -90, -26], "600 K": [-548, -355, -169, -54], "900 K": [97, -389, -229, -84]}, "seebeck_coefficient_by_axis_microvolt_per_K": {"a": {"300 K": [-527, -332, -166, -68], "600 K": [-659, -465, -277, -122], "900 K": [-176, -515, -338, -160]}, "c": {"300 K": [-505, -309, -132, null], "600 K": [-600, -402, -213, null], "900 K": [null, null, null, null]}}, "conductivity_over_relaxation_time_1e18_per_ohm_m_s": {"300 K": [0.052, 0.52, 5.0, 45], "600 K": [0.049, 0.48, 4.8, 43], "900 K": [0.091, 0.45, 4.4, 40]}, "conductivity_over_relaxation_time_by_axis_1e18_per_ohm_m_s": {"a": {"300 K": [0.042, 0.42, 4.2, 50], "600 K": [0.045, 0.45, 4.6, 49], "900 K": [0.11, 0.47, 4.7, 47]}, "c": {"300 K": [0.073, 0.73, 6.6, null], "600 K": [0.056, 0.55, 5.1, null], "900 K": [null, null, null, null]}}, "undoped_seebeck_coefficient_microvolt_per_K": {"600 K": 107, "900 K": null}, "undoped_seebeck_coefficient_with_scattering_by_density_of_states_microvolt_per_K": {"600 K": 417, "900 K": 353}, "undoped_seebeck_coefficient_by_axis_microvolt_per_K": {"a": {"600 K": 290, "900 K": 174}, "c": {"600 K": -751, "900 K": null}}, "undoped_conductivity_over_relaxation_time_1e18_per_ohm_m_s": {"600 K": 0.0032, "900 K": 0.086}, "undoped_conductivity_over_relaxation_time_by_axis_1e18_per_ohm_m_s": {"a": {"600 K": 0.004, "900 K": 0.11}, "c": {"600 K": 0.0017, "900 K": null}}, "undoped_carriers_of_each_sign_per_cm3": {"600 K": 2.8e+16, "900 K": 7.8e+17}, "fermi_level_above_the_conduction_band_bottom_eV": {"300 K": [-0.09, -0.03, 0.05, 0.22], "600 K": [-0.24, -0.12, 0.01, 0.21], "900 K": [-0.4, -0.24, -0.06, 0.18]}, "conductivity_mass_in_electron_masses": {"300 K": [0.54, 0.54, 0.56, 0.63], "600 K": [0.58, 0.58, 0.59, 0.66], "900 K": [0.63, 0.63, 0.64, 0.7]}, "seebeck_mass_in_electron_masses": {"300 K": [1.2, 1.2, 1.3, 2.0], "600 K": [1.5, 1.5, 1.6, 2.0], "900 K": [1.8, 1.8, 1.8, 2.0]}, "highest_power_factor_over_relaxation_time_1e10_W_per_m_K2_s": {"300 K": 17, "600 K": 51, "900 K": 86}, "doping_at_that_power_factor_per_cm3": {"300 K": 6e+20, "600 K": 8e+20, "900 K": 1e+21}, "seebeck_coefficient_at_that_power_factor_microvolt_per_K": {"300 K": -79, "600 K": -119, "900 K": -146}, "with_a_coefficient_of_at_least_100_microvolt_per_K": {"highest_power_factor_over_relaxation_time_1e10_W_per_m_K2_s": {"300 K": 15}, "doping_at_that_power_factor_per_cm3": {"300 K": 3e+20}, "seebeck_coefficient_at_that_power_factor_microvolt_per_K": {"300 K": -101}}, "gap_of_these_bands_eV": 0.81}, "structure": {"cell": {"a": 4.092, "c": 22.682}, "sites": [["Sr", "4e", 0, 0, 0.1564], ["Cu", "2c", "1/3", "2/3", 0.25], ["Zn", "4f", "1/3", "2/3", 0.5405], ["P", "2d", "1/3", "2/3", 0.75], ["P", "4f", "1/3", "2/3", 0.0701]], "relaxed_in": "r²SCAN", "starting_structure": "a calculated one, made by putting other elements into a structure from the Materials Project or the Crystallography Open Database and relaxing it with the learned potential PET-OMat"}, "ground_state": {"method": "r²SCAN", "program": "dft", "energy_above_hull_meV_per_atom": 0, "magnetic_order": "none"}, "notes_on_the_results": {"notes": ["The bands are r²SCAN's, corrected by a fit to HSE06's own levels at 34 k-points. Near the edges the fit misses a point that is left out of it by about 2 meV, on average.", "The bands have a gap of 0.81 eV, against a gap of 0.35 eV in r²SCAN with spin–orbit coupling. HSE06 was made self-consistent on a thin k-mesh, which can widen a narrow gap by about 0.05 eV.", "The sums count the calculated bands' states within 1.2 eV of the band edges, with BoltzTraP2's limit on the Fermi function's argument (fd._FD_XMAX) set to 60. For the second set, our script finds the mean squared velocity at each energy in bins of 0.005 meV, on up to eight randomly shifted k-meshes.", "BoltzTraP2 interpolated the bands from 240 k-points that symmetry leaves distinct, and misses further points near the edges by about 3 meV. The crystal's lattice planes lie up to 22.7 Å apart, so each k-point near a band edge was put on a line of 16 across the zone, at right angles to those planes. As a check, the sums were repeated with lines of half as many, and with a Fourier series that is smoother from one line to the next, each time with other random shifts. That changes the given tables of Seebeck coefficients and conductivities by 5% or less, with a coefficient's size taken as at least 86 μV/K and at most 500. Any that it changes by over 5%, or doesn't give, is null, as is an axis's coefficient wherever its conductivity is. So is any mass or power factor that rests on one, or itself changes by over 10%, or whose best doping isn't settled.", "The undoped crystal's own electrons and holes change the coefficient by 10 μV/K or more up to 10¹⁹ per cm³ at 900 K, and the second set's often at heavier doping and lower temperature too. Those values hang on the gap, and on giving electrons and holes the same relaxation time.", "The undoped values hang on the gap, and the coefficient above all on the assumption that electrons and holes have the same relaxation time. At 600 K they hold only for a perfect crystal, since a real one's defects can outnumber so few carriers. At 300 K so few carriers cross the gap that they aren't given.", "The highest power factor is sought among the dopings of 10¹⁷ to 10²¹ per cm³ that give the coefficient the carriers' own sign, and leave the Fermi level within 0.5 eV of the gap. At 900 K it is still rising at one of those limits. At 300 K its coefficient is under 100 μV/K in size, so the carriers' own conduction of heat would leave a poor thermoelectric.", "The remaining notes are on the crystal's structure and ground state.", "In r²SCAN, a gap as narrow as this crystal's is often half the real one, or less."]}, "run_times": {"this_property": ["r²SCAN+SOC single point with band energies, 6 runs (16 atoms, 98 k-points): from 13 s (bands at 2 k-points) to 35 s (bands at 56 k-points) on 16 vCPUs (AMD EPYC), summing to 2.2 min.", "Gaussian-process model of a hybrid's correction to the bands, 3 runs: 1 s each on 4 vCPUs (AMD EPYC), summing to 3 s.", "HSE06+SOC single point with band energies, 3 runs (16 atoms, 16 k-points, light settings): from 78 s (bands at 9 k-points) to 2.2 min (bands at 12 k-points) on 32 vCPUs (AMD EPYC), summing to 5.0 min.", "r²SCAN+SOC single point with band energies, 2 runs (16 atoms, 98 k-points): 53 s (bands at 80 k-points) and 54 s (bands at 81 k-points) on 16 vCPUs (Intel Xeon).", "BoltzTraP2, band interpolation and Boltzmann transport, 3 runs (16 atoms, 13 bands): from 11 s (136 irreducible k-points) to 32 s (240 irreducible k-points) on 4 vCPUs (AMD EPYC), summing to 71 s.", "Together these used 3.8 vCPU-hours."]}}